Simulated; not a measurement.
{"formula": "Sr2NiAl4Ge2", "space_group": "I4/mmm", "property": "optical response and colour of a metal", "method": {"name": "r²SCAN", "program": "dft", "known_error": "In our tests on 21 metals, its reflectance near 633 nm missed the measured one by 4 percentage points in the median, but by 19 to 28 in copper, TiN and AuAl₂, and in an earlier test by 38 in VN."}, "notes": ["The spectrum is that of independent particles, without local fields or spin–orbit coupling. The free electrons' damping isn't calculated, but taken as 0.1 eV. The transitions between bands are smeared by 0.1 eV, and their lifetimes, which would smooth peaks and dips, are left out.", "A reflectance is a flat surface's at normal incidence, and the colour is that of its mirror reflection in daylight. They and ε are means over polarisations. The film is free-standing and has that mean ε, and the sunlight is AM1.5G. The sphere is far smaller than the wavelength, and a value for a range is a mean over photon energy. The dip is the lowest clear local minimum from 390 to 750 nm, and its place is only rough.", "The lowest plasmon is taken as the first energy at which ε₁ rises through zero with an ε₂ under 2, or under 5 if that zero is sharp. The strongest peak of energy loss can lie far higher. Over 8 eV ε₁ often grazes zero, so the plasmon can be many eV wide, and another zero could have counted. Its energy hasn't been tested against measurement."], "structure": {"cell": {"a": 4.229, "c": 20.702}, "sites": [["Sr", "4e", 0, 0, 0.1844], ["Ni", "2a", 0, 0, 0], ["Al", "8g", 0, 0.5, 0.0625], ["Ge", "4e", 0, 0, 0.3553]], "relaxed_in": "r²SCAN", "starting_structure": "a guess, made by putting other elements into another crystal's structure, and relaxing or resizing it with learned potentials"}, "values": {"unscreened_plasma_energy_of_free_electrons_eV": 1.89, "least_unscreened_plasma_energy_over_polarisations_eV": 1.09, "polarisation_of_plasmon_and_onset": "across c", "lowest_plasmon_eV": 14.31, "interband_onset_eV": null, "reflectance_percent": {"450 nm": 52, "550 nm": 47, "633 nm": 49, "650 nm": 49}, "permittivity_at_633_nm": {"ε1": 13, "ε2": 21}, "dip_in_reflectance": {"wavelength_nm": 400, "reflectance_percent": 49}, "interband_ε2": {"0.5 eV": 21, "0.75 eV": 15, "1 eV": 11, "1.25 eV": 7.7, "1.5 eV": 9.6, "2 eV": 20, "3 eV": 19, "5 eV": 7.5}, "colour_CIELAB": {"L*": 75, "a*": 0, "b*": -4, "C*": 4}, "sunlight_absorbed_by_an_opaque_piece_percent": 53, "daylight_through_a_10_nm_film_percent": 21, "width_of_hyperbolic_range_eV": 0.0, "absorption_of_a_small_sphere_in_water_um2_per_um3": {"400 to 700 nm": 9.5, "700 to 1350 nm": 3.6}, "mean_interband_ε2_from_800_to_2500_nm": 11}, "ground_state": {"method": "r²SCAN", "program": "dft", "energy_above_hull_meV_per_atom": 1, "magnetic_order": "none"}, "notes_on_the_results": {"notes": ["The free electrons' plasma energy is 1.89 eV (2.2 across c and 1.1 along c). The plasmon is given for light polarised across c, where the crystal conducts best. That polarisation's ε₁ first rises through zero at 0.75 eV, but with an ε₂ of 19 that is too damped to count as a plasmon. The lowest zero that is sharp, or has little loss, is the plasmon at 14.31 eV.", "Up to 8 eV, the mean ε₂ of the transitions between bands has a local peak of 26 at 2.5 eV. For light polarised across c, the ε₂ of the transitions between bands is already over 1 at 0.3 eV, the lowest energy that is looked at, so no onset is given. A clear window, in which it stays under 1 just above the plasmon, is looked for only where the plasmon lies under 5 eV.", "At 633 nm, depending on the polarisation, it reflects 46% across c and 54% along c, a contrast of 8 points.", "The absorption of a small sphere of it in water has no strong, clear peak between 0.5 and 5 eV, but rises to 67 μm² per μm³ by 5 eV. The sphere's plasmon needs ε₁ near −3.5 and a small ε₂.", "From 3.32 eV to 4.10 eV, ε₁ is negative for one polarisation and positive for another, and that is the widest of several such stretches. But to count as hyperbolic it has to be larger in size than ε₂ in both, and no such range is 0.05 eV wide. Within that stretch it comes nearest at 3.72 eV, where ε is −4.5 + 17i across c and 3.1 + 15i along c."]}, "run_times": {"this_property": ["r²SCAN single point with independent-particle optics (9 atoms, 400 k-points, 69 empty bands): 17 min on 4 vCPUs (AMD EPYC)."]}}